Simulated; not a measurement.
{"formula": "RbHgInI2", "space_group": "C2/m", "property": "orbital make-up of the electronic states", "method": {"name": "r²SCAN+rVV10, with Löwdin's projections of the states", "program": "our DFT code", "known_error": "In our tests on 61 crystals, our DFT code and VASP agreed within 0.05 eV on a centre and 1 point on a share nine times in ten, but another choice of orbitals often changes a share by 10 to 60% of itself, and typically moves a centre by 0.1 eV, or by 0.3 for an early metal's d and 0.7 for a metal's p."}, "notes": ["Our DFT code projects the states on free atoms' orbitals, made orthogonal by Löwdin's method, and our own script averages over energy, so counts and shares are approximate.", "A shell's centre is the mean energy of the middle 80% of its filled states, over all its element's atoms, and its marks are the means around their 10% and 90% points. Its count includes its share of the bonds, so a formally empty shell has one too.", "Energies are from the valence-band top, and states are counted down to −17 eV. A shell may have gaps between its marks, so its centre is a mean and needn't be a level. Weight in a distant band can pull a mark far out, and the centre too.", "The shares of the highest filled and the lowest empty state are means over any states that are degenerate with them. Those within 0.3 eV can differ, since a flatter band nearby can outweigh that state.", "The rest of the states lies in shells that aren't named, such as most elements' outer s, or in no orbital, as between the atoms. Most metals' empty p shells aren't projected on, so their neighbours' counts and shares take in part of that weight.", "These states are calculated without spin–orbit coupling, which would split Hg 5d, I 5p, In 5p and Rb 4p.", "The remaining notes are on the crystal's structure and ground state.", "The gap in r²SCAN+rVV10 is typically 20 to 30% too narrow, by our tests."], "values": {"filled_shells": {"Rb 4p": {"electrons_per_atom": 6.0, "centre_eV": -11.3, "lower_mark_eV": -11.5, "upper_mark_eV": -11.2}, "Hg 5d": {"electrons_per_atom": 10.0, "centre_eV": -6.35, "lower_mark_eV": -6.6, "upper_mark_eV": -6.0}, "In 5s": {"electrons_per_atom": 1.9, "centre_eV": -3.61, "lower_mark_eV": -6.4, "upper_mark_eV": -0.6}, "In 5p": {"electrons_per_atom": 1.4, "centre_eV": null, "lower_mark_eV": null, "upper_mark_eV": -1.1}, "I 5p": {"electrons_per_atom": 5.5, "centre_eV": -2.33, "lower_mark_eV": -3.7, "upper_mark_eV": -1.4}}, "shares_within_0.3_eV_of_the_valence_band_top_percent": {"In 5s": 38, "I 5p": 25, "In 5p": 14, "the rest": 22}, "shares_within_0.3_eV_of_the_conduction_band_bottom_percent": {"In 5p": 61, "I 5p": 10, "In 5s": 1, "Hg 5d": 1, "the rest": 27}, "shares_of_the_highest_filled_state_percent": {"In 5s": 41, "I 5p": 24, "In 5p": 17, "the rest": 19}, "shares_of_the_lowest_empty_state_percent": {"In 5p": 61, "I 5p": 7, "Hg 5d": 1, "the rest": 31}}, "structure": {"cell": {"a": 12.789, "b": 4.87, "c": 12.946, "beta": 91.81}, "sites": [["Rb", "4i", 0.1352, 0, 0.3658], ["Hg", "4i", 0.1241, 0, 0.9807], ["In", "4i", 0.3393, 0, 0.1574], ["I", "4i", 0.1465, 0, 0.6452], ["I", "4i", 0.4199, 0, 0.8352]], "relaxed_in": "r²SCAN+rVV10", "starting_structure": "a calculated one from the Alexandria database"}, "ground_state": {"method": "r²SCAN+rVV10", "program": "our DFT code", "energy_above_hull_meV_per_atom": 67, "magnetic_order": "none"}, "notes_on_the_results": {"notes": ["Part of In 5p lies far down, among the s bands, which pull its lower mark down to −10.2 eV, and can pull its centre too, which comes out at −3.41 eV, so neither is given as a value.", "The highest energy at which Rb 4p holds most of the states is −11.08 eV, and the next band begins 4.30 eV above that."]}, "run_times": {"this_property": ["Our DFT code, r²SCAN+rVV10 single point with density of states (10 atoms, 108 k-points, 720-point k-mesh for the density of states): 1.9 min on 16 vCPUs (Intel Xeon)."]}}